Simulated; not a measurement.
{"series": "surface segregation, as the crystal changes (dopant: P; its sublattice: anion sites; face: (000-1); cover: H; with one top atom in four uncovered)", "what_changes": "the crystal", "about": "These values are gathered from the members' own records, and the series may have further members that aren't given here. A pair of members is compared in the methods that have both. The methods disagree on it if two put it in opposite orders, each by more than any stated margin, and it's otherwise too close to tell if one is within that margin. Signs are counted likewise. A percentage is null where the mean size is within the margin. Agreement between methods doesn't show that they're right.", "quantities": [{"quantity": "the segregation energy from a deep layer to the lowest site in the outermost layer of the atoms that it replaces, with any cover left in place, in eV", "methods_and_checks": ["Plane-wave PAW DFT on slabs in the DFT code, with no zero-point terms. The structures were relaxed with r²SCAN+rVV10, and any other method is a single point on those. This sort of step missed our check against measurements. Against 6 measured segregation enthalpies on Si(001) and Ge(001), r²SCAN+rVV10 was off by 0.29 eV on average (53% of their mean size), and too low in 4. On the same structures the error was 0.30 eV (53%) in HSE06-D3(BJ), 0.26 eV (47%) in rev-vdW-DF2, 0.28 eV (51%) in RPBE. Of 9 differences over 0.3 eV between those cases, r²SCAN+rVV10 had the right sign in 8, and was off by 0.39 eV (72%) on average. The references are all one laboratory's, from growth that may not have reached equilibrium, and no compound was checked. RPBE has no dispersion term, so can put a state that dispersion binds, as it does a large adsorbed molecule, far too high. The methods' agreement is therefore also counted without it. "], "members": [{"member": "AlN", "note": "Its own record lists a doubt.", "r²SCAN+rVV10": -2.37, "HSE06-D3(BJ)": -2.23, "rev-vdW-DF2": -2.21, "RPBE": -2.23, "ωB97M-V": -2.43}, {"member": "GaN", "r²SCAN+rVV10": -1.99, "HSE06-D3(BJ)": -1.89, "rev-vdW-DF2": -1.87, "RPBE": -1.86, "ωB97M-V": -2.08}], "agreement": {"margin": 0.03, "all methods but RPBE": {"on_each_member's_sign": {"agree": 2, "disagree": 0}, "on_each_pair's_order": {"agree": 1, "disagree": 0}}, "all methods": {"on_each_member's_sign": {"agree": 2, "disagree": 0}, "on_each_pair's_order": {"agree": 1, "disagree": 0}}, "HSE06-D3(BJ) against r²SCAN+rVV10": {"on_each_member's_sign": {"agree": 2, "disagree": 0}, "on_each_pair's_order": {"agree": 1, "disagree": 0}, "mean_difference": 0.12, "mean_absolute_difference_as_percent_of_the_mean_size": 5.5, "mean_absolute_difference_in_changes_between_members_as_percent_of_their_mean_size": 10.5}, "rev-vdW-DF2 against r²SCAN+rVV10": {"on_each_member's_sign": {"agree": 2, "disagree": 0}, "on_each_pair's_order": {"agree": 1, "disagree": 0}, "mean_difference": 0.14, "mean_absolute_difference_as_percent_of_the_mean_size": 6.4, "mean_absolute_difference_in_changes_between_members_as_percent_of_their_mean_size": 10.5}, "ωB97M-V against r²SCAN+rVV10": {"on_each_member's_sign": {"agree": 2, "disagree": 0}, "on_each_pair's_order": {"agree": 1, "disagree": 0}, "mean_difference": -0.075, "mean_absolute_difference_as_percent_of_the_mean_size": 3.4, "mean_absolute_difference_in_changes_between_members_as_percent_of_their_mean_size": 7.9}, "RPBE against r²SCAN+rVV10": {"on_each_member's_sign": {"agree": 2, "disagree": 0}, "on_each_pair's_order": {"agree": 1, "disagree": 0}, "mean_difference": 0.135, "mean_absolute_difference_as_percent_of_the_mean_size": 6.2, "mean_absolute_difference_in_changes_between_members_as_percent_of_their_mean_size": 2.6}}}, {"quantity": "the segregation energy from a deep layer to the lowest site in the second outermost layer of the atoms that it replaces, with any cover left in place, in eV", "methods_and_checks": ["Plane-wave PAW DFT on slabs in the DFT code, with no zero-point terms. The structures were relaxed with r²SCAN+rVV10, and any other method is a single point on those. This sort of step missed our check against measurements. Against 6 measured segregation enthalpies on Si(001) and Ge(001), r²SCAN+rVV10 was off by 0.29 eV on average (53% of their mean size), and too low in 4. On the same structures the error was 0.30 eV (53%) in HSE06-D3(BJ), 0.26 eV (47%) in rev-vdW-DF2, 0.28 eV (51%) in RPBE. Of 9 differences over 0.3 eV between those cases, r²SCAN+rVV10 had the right sign in 8, and was off by 0.39 eV (72%) on average. The references are all one laboratory's, from growth that may not have reached equilibrium, and no compound was checked. RPBE has no dispersion term, so can put a state that dispersion binds, as it does a large adsorbed molecule, far too high. The methods' agreement is therefore also counted without it. "], "members": [{"member": "AlN", "note": "Its own record lists a doubt.", "r²SCAN+rVV10": -0.12, "HSE06-D3(BJ)": -0.08, "rev-vdW-DF2": -0.15, "RPBE": -0.18, "ωB97M-V": -0.14}, {"member": "GaN", "r²SCAN+rVV10": -0.28, "HSE06-D3(BJ)": -0.27, "rev-vdW-DF2": -0.28, "RPBE": -0.28, "ωB97M-V": -0.3}], "agreement": {"margin": 0.03, "all methods but RPBE": {"on_each_member's_sign": {"agree": 2, "disagree": 0}, "on_each_pair's_order": {"agree": 1, "disagree": 0}}, "all methods": {"on_each_member's_sign": {"agree": 2, "disagree": 0}, "on_each_pair's_order": {"agree": 1, "disagree": 0}}, "HSE06-D3(BJ) against r²SCAN+rVV10": {"on_each_member's_sign": {"agree": 2, "disagree": 0}, "on_each_pair's_order": {"agree": 1, "disagree": 0}, "mean_difference": 0.025, "mean_absolute_difference_as_percent_of_the_mean_size": 12.5, "mean_absolute_difference_in_changes_between_members_as_percent_of_their_mean_size": 18.7}, "rev-vdW-DF2 against r²SCAN+rVV10": {"on_each_member's_sign": {"agree": 2, "disagree": 0}, "on_each_pair's_order": {"agree": 1, "disagree": 0}, "mean_difference": -0.015, "mean_absolute_difference_as_percent_of_the_mean_size": 7.5, "mean_absolute_difference_in_changes_between_members_as_percent_of_their_mean_size": 18.7}, "ωB97M-V against r²SCAN+rVV10": {"on_each_member's_sign": {"agree": 2, "disagree": 0}, "on_each_pair's_order": {"agree": 1, "disagree": 0}, "mean_difference": -0.02, "mean_absolute_difference_as_percent_of_the_mean_size": 10.0, "mean_absolute_difference_in_changes_between_members_as_percent_of_their_mean_size": 0.0}, "RPBE against r²SCAN+rVV10": {"on_each_member's_sign": {"agree": 2, "disagree": 0}, "on_each_pair's_order": {"agree": 1, "disagree": 0}, "mean_difference": -0.03, "mean_absolute_difference_as_percent_of_the_mean_size": 15.0, "mean_absolute_difference_in_changes_between_members_as_percent_of_their_mean_size": 37.5}}}]}